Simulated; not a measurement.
{"formula": "Nb3SiTe6", "space_group": "Pnma", "property": "electric field gradients and quadrupole couplings", "method": {"name": "r²SCAN+rVV10", "program": "dft", "known_error": "In our tests on 74 crystals, none a known magnet or with a U, 83 quadrupole couplings lay typically 10% from the measured ones, but small ones can be far off, and in four salts with nearly degenerate d orbitals Fe's Mössbauer splittings were mostly 1.6 to 3 times too large."}, "notes": ["The gradients are for atoms at rest. Vzz is the tensor's principal value of largest size. A coupling is the size of eQVzz/h, for the isotope's tabulated quadrupole moment Q (Stone, IAEA, INDC(NDS)-0833, 2021). A site's number counts its element's sites in the structure's order.", "Spin–orbit coupling is left out, which can move the gradients at and beside Te. In our tests it moved some heavy elements' by next to nothing, and Bi's in Bi₂Se₃ by over half.", "The gradients are those of the magnetic state, whose order, uneven filling of the orbitals or slight distortion can give a site a gradient or an asymmetry that the structure's symmetry forbids. Where it makes a site's atoms differ, the largest is given. An NQR line leaves out the hyperfine field of that order, which would split it."], "caution": "Some of these results are doubtful; see the notes after them.", "values": {"sites": {"Nb1": {"Vzz_1e21_V_per_m2": -9.33, "asymmetry": 0.01, "Vzz_axis": "towards a neighbouring Nb", "isotope": "93Nb", "quadrupole_coupling_size_MHz": 72.2, "highest_NQR_line_MHz": 12.0}, "Nb2": {"Vzz_1e21_V_per_m2": -8.33, "asymmetry": 0.33, "Vzz_axis": "towards a neighbouring Nb", "isotope": "93Nb", "quadrupole_coupling_size_MHz": 64.5, "highest_NQR_line_MHz": 10.7}, "Nb3": {"Vzz_1e21_V_per_m2": 3.8, "asymmetry": 0.12, "Vzz_axis": "at 47° to its shortest bond (to Te)", "isotope": "93Nb", "quadrupole_coupling_size_MHz": 29.4, "highest_NQR_line_MHz": 4.9}, "Si": {"Vzz_1e21_V_per_m2": -6.81, "asymmetry": 0.58}, "Te1": {"Vzz_1e21_V_per_m2": -17.1, "asymmetry": 0.59}, "Te2": {"Vzz_1e21_V_per_m2": -12.1, "asymmetry": 0.68}, "Te3": {"Vzz_1e21_V_per_m2": -18.3, "asymmetry": 0.86}}}, "structure": {"cell": {"a": 6.382, "b": 14.154, "c": 11.582}, "sites": [["Nb", "4c", 0.0294, 0.25, 0.1883], ["Nb", "4c", 0.3047, 0.25, 0.5319], ["Nb", "4c", 0.333, 0.25, 0.8361], ["Si", "4c", 0.4244, 0.25, 0.0748], ["Te", "8d", 0.1462, 0.1219, 0.9989], ["Te", "8d", 0.1529, 0.1165, 0.6824], ["Te", "8d", 0.201, 0.1184, 0.3449]], "relaxed_in": "r²SCAN+rVV10", "starting_structure": "a measured one from the Crystallography Open Database"}, "ground_state": {"method": "r²SCAN+rVV10", "program": "dft", "energy_above_hull_meV_per_atom": 0, "magnetic_order": "ferromagnetic", "kind_of_order_is_decided_in_this_method": false}, "notes_on_the_results": {"notes": ["By Löwdin's projections, Nb1's d orbitals hold 4.40 electrons, and dxy + dx²−y² − (dxz + dyz)/2 − dz² is −0.28, with z along the axis of Vzz; Nb2's d orbitals hold 4.40 electrons, and dxy + dx²−y² − (dxz + dyz)/2 − dz² is −0.19, with z along the axis of Vzz; Nb3's d orbitals hold 4.35 electrons, and dxy + dx²−y² − (dxz + dyz)/2 − dz² is +0.10, with z along the axis of Vzz. These counts move charge from anions to cations, so they compare only between sites with like neighbours, and to about 0.03 electron. A positive imbalance makes Vzz more positive, but uneven p orbitals, which aren't counted, often outweigh it.", "At Si, Te1, Te2 and Te3, a coarser mesh of k-points may change the gradient by up to a quarter, or by 0.04 × 10²¹ V/m² where it is small.", "Where the asymmetry is near 1, Vzz's sign and axis say little.", "The remaining notes are on the crystal's structure and ground state.", "The magnetic order is undecided, since the lowest states are too close to rank with confidence. DFT often gives a metal weak moments that the real one lacks, so this one's may not be real."]}, "run_times": {"this_property": ["r²SCAN+rVV10 single point with electric field gradients, 2 runs (40 atoms, spin-polarised): 2.7 min (60 k-points) and 6.0 min (108 k-points) on 16 vCPUs (AMD EPYC).", "r²SCAN+rVV10 single point (40 atoms, 96 k-points, spin-polarised): 8.2 min on 16 vCPUs (AMD EPYC).", "Together these used 4.5 vCPU-hours."]}}